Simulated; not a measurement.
{"formula": "Li2VSiO5", "space_group": "P4/nmm", "property": "infrared spectrum", "method": {"name": "r²SCAN+U (U = 1 eV on V), from the harmonic vibrations at Γ and the Born charges, with those charges from Berry phases, and with the electronic permittivity in HSE06", "program": "dft", "known_error": "In our tests of r²SCAN on 200 measured infrared and Raman lines of 41 crystals, half of the frequencies were within 1.6% and nine in ten within 7%, soft ones worst, but no intensity was compared with a measurement; none of those tests was on a magnet."}, "notes": ["In our tests HSE06's electronic permittivity was 5% below the measured one in MnO, and 7 to 25% below PBEsol+U's in four oxides.", "By symmetry, the optical modes are 4A1g + 3B1g + B2g + 6Eg, seen in Raman spectra alone; 6A2u + 8Eu, seen in infrared spectra alone; and 2A1u + A2g + 3B1u + 3B2u, seen in neither.", "Only a few kinds of bond are examined in naming a mode's motion, so it may also stretch others.", "The magnetic order has less symmetry than the atoms, and the modes are averaged over its domains, so any splitting that it causes is left out.", "The lines are at their harmonic, transverse frequencies. Stability away from Γ wasn't calculated. Intensities are areas, averaged over directions and for a mole of the formula as it's written. A relative one has the largest as 100, and is null where symmetry forbids the line. Brackets give the direction of the field that is absorbed. Only the main shares of the kinetic energy are given.", "The remaining notes are on the crystal's structure and ground state.", "r²SCAN+U can choose the wrong magnetic order, or give one to a crystal that really has none.", "A U can give moments to a compound with one d electron that really has none, as it does the metal SrVO₃, and VO₂, whose ions really pair."], "values": {"infrared_active_lines": 14, "strongest_line_cm-1": 895, "its_intensity_km_per_mol": 2553, "total_intensity_km_per_mol": 6759, "highest_polar_longitudinal_frequency_cm-1": 1064, "lines": [{"frequency_cm-1": 104, "symmetry": "Eu (⊥ c)", "relative_intensity": 10, "raman_active": false, "kinetic_energy": "Li 55%, O 44%"}, {"frequency_cm-1": 150, "symmetry": "A2g", "relative_intensity": null, "raman_active": false, "kinetic_energy": "O 100%"}, {"frequency_cm-1": 157, "symmetry": "B1u", "relative_intensity": null, "raman_active": false, "kinetic_energy": "Li 98%"}, {"frequency_cm-1": 158, "symmetry": "Eg", "relative_intensity": null, "raman_active": true, "kinetic_energy": "O 61%, V 36%"}, {"frequency_cm-1": 198, "symmetry": "B1g", "relative_intensity": null, "raman_active": true, "kinetic_energy": "O 64%, Si 36%"}, {"frequency_cm-1": 223, "symmetry": "A1g", "relative_intensity": null, "raman_active": true, "kinetic_energy": "V 69%, O 31%"}, {"frequency_cm-1": 248, "symmetry": "A2u (∥ c)", "relative_intensity": 7, "raman_active": false, "kinetic_energy": "Li 62%, V 17%"}, {"frequency_cm-1": 252, "symmetry": "Eg", "relative_intensity": null, "raman_active": true, "kinetic_energy": "O 85%"}, {"frequency_cm-1": 268, "symmetry": "A1u", "relative_intensity": null, "raman_active": false, "kinetic_energy": "Li 66%, O 34%"}, {"frequency_cm-1": 287, "symmetry": "Eu (⊥ c)", "relative_intensity": 1, "raman_active": false, "kinetic_energy": "O 50%, Li 40%"}, {"frequency_cm-1": 300, "symmetry": "Eg", "relative_intensity": null, "raman_active": true, "kinetic_energy": "O 57%, Si 38%"}, {"frequency_cm-1": 307, "symmetry": "Eu (⊥ c)", "relative_intensity": 0, "raman_active": false, "kinetic_energy": "Li 42%, O 33%, V 24%"}, {"frequency_cm-1": 341, "symmetry": "A2u (∥ c)", "relative_intensity": 12, "raman_active": false, "kinetic_energy": "Li 31%, V 26%, O 25%"}, {"frequency_cm-1": 351, "symmetry": "B1u", "relative_intensity": null, "raman_active": false, "kinetic_energy": "O 83%, Li 17%"}, {"frequency_cm-1": 361, "symmetry": "A1u", "relative_intensity": null, "raman_active": false, "kinetic_energy": "O 66%, Li 34%"}, {"frequency_cm-1": 363, "symmetry": "Eu (⊥ c)", "relative_intensity": 6, "raman_active": false, "kinetic_energy": "Li 57%, O 43%"}, {"frequency_cm-1": 408, "symmetry": "B2u", "relative_intensity": null, "raman_active": false, "kinetic_energy": "Li 89%"}, {"frequency_cm-1": 416, "symmetry": "Eu (⊥ c)", "relative_intensity": 0, "raman_active": false, "kinetic_energy": "Li 63%, O 26%"}, {"frequency_cm-1": 422, "symmetry": "B1u", "relative_intensity": null, "raman_active": false, "kinetic_energy": "Li 85%, O 15%"}, {"frequency_cm-1": 443, "symmetry": "Eg", "relative_intensity": null, "raman_active": true, "kinetic_energy": "O 88%", "motion": "stretches V–O"}, {"frequency_cm-1": 444, "symmetry": "Eu (⊥ c)", "relative_intensity": 73, "raman_active": false, "kinetic_energy": "O 67%, V 17%"}, {"frequency_cm-1": 471, "symmetry": "B2g", "relative_intensity": null, "raman_active": true, "kinetic_energy": "O 100%"}, {"frequency_cm-1": 476, "symmetry": "A2u (∥ c)", "relative_intensity": 15, "raman_active": false, "kinetic_energy": "Li 93%"}, {"frequency_cm-1": 518, "symmetry": "B2u", "relative_intensity": null, "raman_active": false, "kinetic_energy": "O 91%"}, {"frequency_cm-1": 553, "symmetry": "Eu (⊥ c)", "relative_intensity": 5, "raman_active": false, "kinetic_energy": "O 31%, V 27%, Li 22%"}, {"frequency_cm-1": 554, "symmetry": "A1g", "relative_intensity": null, "raman_active": true, "kinetic_energy": "O 92%"}, {"frequency_cm-1": 559, "symmetry": "Eg", "relative_intensity": null, "raman_active": true, "kinetic_energy": "O 51%, V 32%, Si 17%"}, {"frequency_cm-1": 574, "symmetry": "B1g", "relative_intensity": null, "raman_active": true, "kinetic_energy": "O 76%, Si 24%", "motion": "stretches V–O"}, {"frequency_cm-1": 619, "symmetry": "A2u (∥ c)", "relative_intensity": 5, "raman_active": false, "kinetic_energy": "O 67%, Si 27%", "motion": "stretches V–O"}, {"frequency_cm-1": 882, "symmetry": "B2u", "relative_intensity": null, "raman_active": false, "kinetic_energy": "O 98%", "motion": "stretches Si–O and V–O"}, {"frequency_cm-1": 890, "symmetry": "B1g", "relative_intensity": null, "raman_active": true, "kinetic_energy": "O 60%, Si 40%", "motion": "stretches Si–O"}, {"frequency_cm-1": 895, "symmetry": "Eu (⊥ c)", "relative_intensity": 100, "raman_active": false, "kinetic_energy": "O 59%, Si 41%", "motion": "stretches Si–O"}, {"frequency_cm-1": 901, "symmetry": "Eg", "relative_intensity": null, "raman_active": true, "kinetic_energy": "O 58%, Si 42%", "motion": "stretches Si–O"}, {"frequency_cm-1": 904, "symmetry": "A1g", "relative_intensity": null, "raman_active": true, "kinetic_energy": "O 100%", "motion": "stretches Si–O and V–O"}, {"frequency_cm-1": 917, "symmetry": "A1g", "relative_intensity": null, "raman_active": true, "kinetic_energy": "O 77%, V 23%", "motion": "stretches V–O"}, {"frequency_cm-1": 920, "symmetry": "A2u (∥ c)", "relative_intensity": 15, "raman_active": false, "kinetic_energy": "O 76%, V 22%", "motion": "stretches V–O"}, {"frequency_cm-1": 1004, "symmetry": "A2u (∥ c)", "relative_intensity": 15, "raman_active": false, "kinetic_energy": "O 66%, Si 32%", "motion": "stretches Si–O"}]}, "structure": {"origin_choice": 2, "cell": {"a": 6.339, "c": 4.455}, "sites": [["Li", "4d", 0, 0, 0], ["V", "2c", 0.25, 0.25, 0.4164], ["Si", "2b", 0.75, 0.25, 0.5], ["O", "2c", 0.25, 0.25, 0.784], ["O", "8i", 0.25, 0.5438, 0.2814]], "relaxed_in": "r²SCAN+U (U = 1 eV on V)", "starting_structure": "a measured one from the Crystallography Open Database"}, "ground_state": {"method": "r²SCAN+U", "program": "dft", "energy_above_hull_meV_per_atom": 0, "magnetic_order": "antiferromagnetic"}, "notes_on_the_results": {"notes": ["The Born charges, as means over directions and each element's atoms, are 1.15 for Li, 3.48 for V, 3.36 for Si and −1.83 for O. A line's dipole needn't follow from the mean Born charges, since their principal values run from 2.18 to 3.95 for Si and from −3.06 to −0.94 for O."]}, "run_times": {"this_property": ["r²SCAN+U finite-difference Γ-point phonons with their ground state (36 atoms, 54 k-points, spin-polarised): 6.1 min on 16 vCPUs (AMD EPYC).", "r²SCAN+U single point with Berry-phase polarisation, 19 runs (36 atoms, 112 k-points, spin-polarised): 16 to 92 s each on 16 vCPUs (AMD EPYC), summing to 16 min.", "HSE06 single point (36 atoms, 12 k-points, spin-polarised): 3.9 min on 16 vCPUs (AMD EPYC).", "HSE06 DFPT permittivity and Born charges with their ground state (36 atoms, 12 k-points, further k-points of its own for the field's response, spin-polarised): 3.8 min on 32 vCPUs (AMD EPYC).", "Together these used 9.0 vCPU-hours."]}}